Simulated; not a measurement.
{"formula": "ZnTe", "space_group": "F-43m", "property": "a first look at the phonon spectrum and its stability", "method": {"name": "harmonic phonons in a learned potential, starting from the crystal as relaxed in r²SCAN+rVV10", "program": "the learned potential PET-OMAD", "settings": {"potential": "PET-OMAD"}, "run_in": "PET-OMAD", "by_quantity": ["standard entropy: PET-OMAD, harmonic, on a structure that the potential relaxed and DFT didn't, at 298 K", "heat capacity: PET-OMAD, harmonic, at constant volume, on a structure that the potential relaxed and DFT didn't, at 298 K", "highest phonon at Γ without LO–TO splitting: PET-OMAD, harmonic, on a structure that the potential relaxed and DFT didn't"], "in_general": "The potential, and not DFT, relaxes the crystal. Force constants come from moving each atom in a supercell. A potential has no electric fields or spins, so the LO–TO splitting is missing. In PET-MAD, 14 of 217 non-magnetic crystals known at room temperature have imaginary modes, and nine in ten of the stable ones' entropies lie within 8% of measured ones (CRC Handbook; Robie and Hemingway, 1995). The potential gives the forces, and no DFT is run. Our own scripts relax the crystal, and find the force constants and frequencies at the calculated wavevectors. phonopy interpolates, and the scripts sum over its modes."}, "notes": ["Dispersion: every mode's frequency in cm⁻¹ along three lines from Γ, in the reciprocal axes of the conventional cell, up to the wave that doubles the primitive cell. A point with * is interpolated."], "values": {"has_no_imaginary_phonon_by_a_learned_potential": true, "lowest_optical_phonon_at_Γ_(negative_if_imaginary)_by_a_learned_potential_in_cm⁻¹": 184, "highest_phonon_at_Γ_without_the_LO_shift_by_a_learned_potential_in_cm⁻¹": 184, "lowest_phonon_among_the_waves_that_double_the_cell_(negative_if_imaginary)_by_a_learned_potential_in_cm⁻¹": 42, "most_imaginary_phonon_(negative_or_0_if_there_is_none)_by_a_learned_potential_in_cm⁻¹": 0, "top_of_the_phonon_spectrum_by_a_learned_potential_in_cm⁻¹": 201, "mean_phonon_frequency_by_a_learned_potential_in_cm⁻¹": 128, "ratio_of_the_lowest_phonon_gap's_upper_edge_to_its_lower_(1_if_there_is_no_gap)_by_a_learned_potential": 1.18, "zero-point_energy_by_a_learned_potential_in_meV_per_atom": 23.8, "vibrational_entropy_at_298_K_by_a_learned_potential_in_J/(K·mol_of_atoms)": 40.9, "harmonic_heat_capacity_at_298_K_by_a_learned_potential_in_J/(K·mol_of_atoms)": 24.0}, "structure": {"cell": {"a": 6.082}, "sites": [["Zn", "4a", 0, 0, 0], ["Te", "4c", 0.25, 0.25, 0.25]], "relaxed_in": "r²SCAN+rVV10", "starting_structure": "a measured one from the Crystallography Open Database"}, "notes_on_the_results": {"notes": ["Harmonic phonons in the learned potential PET-OMAD, which learned PBEsol, from moving each atom in a supercell at least 21 Å across. The potential itself relaxed the crystal, to 28.03 Å³ per atom, and every value here is for that structure, which DFT didn't relax. The potential has no electric fields, so a polar insulator's LO–TO splitting is missing, and the top of its spectrum may be too low.", "Stability: no mode is imaginary at the wavevectors that were calculated, and the interpolation finds none between them, though it can miss a weak instability to a uniform strain.", "At Γ the optical modes are at 184 (×3) cm⁻¹. The whole spectrum's top is 201 cm⁻¹.", "On the zone's boundary, where a wave doubles the cell, the lowest mode at each point is 42 cm⁻¹ at L and 55 cm⁻¹ at X. The softest has 63% of its kinetic energy on Te and 37% on Zn, and moves the atoms mostly across the wavevector.", "Branches, with each element's share of their kinetic energy: 3 from 0 to 141 cm⁻¹ (66% Te, 34% Zn); 3 from 167 to 201 cm⁻¹ (66% Zn, 34% Te). The gap between them is 26 cm⁻¹ wide, and the frequency of its upper edge is 1.18 times that of its lower edge.", "The mean frequency is 128 cm⁻¹. By element it is 142 for Zn and 114 for Te. At 298 K the root-mean-square displacement along one axis is 0.122 Å for Zn and 0.106 Å for Te.", "The zero-point energy is 23.8 meV per atom, and the vibrational free energy, with it, is −46 meV per atom at 298 K, −204 at 600 K and −472 at 1000 K. At 298 K the entropy is 40.9 and the heat capacity at constant volume 24.0 J/(K·mol of atoms), which is 96% of 3R. These leave out anharmonicity, thermal expansion and any part of the electrons or spins.", "Along (ζ, 0, 0), ζ = 0: 0 (×3), 184 (×3); ζ = 1/4*: 32 (×2), 46, 183 (×2), 194; ζ = 1/2: 48 (×2), 90, 179 (×2), 198; ζ = 3/4*: 54 (×2), 125, 178 (×2), 189; ζ = 1: 55 (×2), 141, 179 (×2), 183.", "Along (ζ, ζ, 0), ζ = 0: as above; ζ = 1/4: 29, 42, 68, 180, 182, 201; ζ = 1/2: 49, 70, 112, 175, 179, 190; ζ = 3/4: 55, 74, 131, 171, 178, 187; ζ = 1: 55 (×2), 141, 179 (×2), 183.", "Along (ζ, ζ, ζ), ζ = 0: as above; ζ = 1/8*: 23 (×2), 46, 183 (×2), 193; ζ = 1/4*: 36 (×2), 87, 182 (×2), 196; ζ = 3/8*: 40 (×2), 121, 181 (×2), 185; ζ = 1/2: 42 (×2), 135, 180, 181 (×2)."]}, "run_times": {"this_calculation": ["The learned potential PET-OMAD, relaxation, and finite-displacement phonons in a supercell (256 atoms, 12 displacements): 15 s on 4 vCPUs (AMD EPYC).", "phonopy, phonon spectrum and thermal properties from given force constants (2 atoms): 1 s on 4 vCPUs (AMD EPYC).", "phonopy, phonon dispersion from given force constants (2 atoms): 2 s on 4 vCPUs (AMD EPYC).", "Together these used 72 vCPU-seconds."]}}